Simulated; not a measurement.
{"formula": "Ba8In8O19", "space_group": "Cm", "property": "point defect", "of": {"defect": "Cl on O's site", "site": ["O", "4b", 0.2832, 0.39, 0.2181]}, "method": {"name": "DD-RSH-CAM supercell at one k-point, with the atoms held where r²SCAN left them after a search in PBEsol, and corrected for its size", "program": "VASP 6.6.1, with our DFT code for the band gap and the permittivities, and pydefect 0.10.1 for the correction", "known_error": "Seventeen donors' levels were 0.19 eV from measured ones on average, but the six deeper than 0.1 eV were 0.4 off and the worst 1.7."}, "notes": ["Only the nearest neighbours are listed, so longer bonds may be left out.", "In our tests on nine oxides of Zn, Cd or main-group metals, DD-RSH-CAM's gap was always wider than the measured one, by 0.7 eV on average. So this gap may be too wide, and levels may lie nearer one edge or both than is given.", "The remaining notes are on the crystal's structure and ground state.", "The gap of an oxide of Zn, Cd, In or tetravalent Sn in r²SCAN is often half the real one."], "caution": "Some of these results are doubtful; see the notes after them.", "structure": {"cell": {"a": 8.632, "b": 16.593, "c": 8.498, "beta": 91.66}, "sites": [["Ba", "4b", 0, 0.1372, 0], ["Ba", "4b", -0.0008, 0.36, 0.5024], ["Ba", "4b", 0.0183, 0.3614, 0.9884], ["Ba", "4b", 0.0235, 0.1454, 0.4871], ["In", "2a", 0.2398, 0, 0.7801], ["In", "2a", 0.3007, 0, 0.2261], ["In", "2a", 0.7503, 0, 0.3308], ["In", "2a", 0.8013, 0, 0.6852], ["In", "4b", 0.2585, 0.2526, 0.2419], ["In", "4b", 0.2576, 0.2527, 0.7441], ["O", "2a", 0.0053, 0, 0.8278], ["O", "2a", 0.365, 0, 0.9926], ["O", "2a", 0.5077, 0, 0.3554], ["O", "4b", 0.0074, 0.2412, 0.7469], ["O", "4b", 0.008, 0.2595, 0.2471], ["O", "4b", 0.2162, 0.1133, 0.2605], ["O", "4b", 0.2198, 0.3883, 0.7602], ["O", "4b", 0.2604, 0.2583, 0.4926], ["O", "4b", 0.2619, 0.243, 0.9933], ["O", "4b", 0.275, 0.1144, 0.702], ["O", "4b", 0.2832, 0.39, 0.2181]], "relaxed_in": "r²SCAN", "starting_structure": "a calculated one from the Materials Project"}, "values": {"host_band_gap_eV": 3.41, "stable_charges": null, "transition_levels": [{"charges": "+1/-1", "above_valence_band_eV": null, "below_conduction_band_eV": null}]}, "ground_state": {"method": "r²SCAN", "program": "our DFT code", "energy_above_hull_meV_per_atom": 15, "magnetic_order": "none"}, "notes_on_the_results": {"notes": ["Charges from +1 to −1 were calculated, in a supercell of 105 atoms whose images lie 12.3 Å apart. There, at one mean-value k-point, away from Γ, VASP relaxed 13 defect structures with PBEsol, and then, with r²SCAN, the best at each charge that the defect held. A relaxation stops, often at its first step in the second functional, once it is predicted to gain under 4 meV more in the first or 8 meV in the second, and that gain is counted. One that runs out of steps may have up to 50 meV left. The size correction (after Kumagai and Oba) uses a static permittivity of 13.6 to 19.7 by axis. Of three sites it is on the one that is lowest at a charge of +1, by 0.40 and 1.42 eV in PBEsol. Its other charges were started only there, and on another site its levels may differ. Of the eleven sites that O has, only three were calculated.", "VASP then ran DD-RSH-CAM on two of the defect's structures and on the perfect cell, with the atoms held. Those are the states that were stable in r²SCAN or might become so, and the hybrid hasn't tested any other charge. The valence-band top is the perfect cell's highest level, moved by r²SCAN's step from its k-point to the true top, and the gap of 3.4 eV is DD-RSH-CAM's by our DFT code. DD-RSH-CAM's share of exact exchange falls from 100% at short range to 23% at long range, which is the inverse of the crystal's electronic permittivity, and is half way between at 0.4 Å.", "As the Fermi level rises through the gap, the defect's charge seems to go from +1 to −1. (+1/−1) isn't settled: at a charge of 0, the search for a trapped electron found only one that has at most a quarter of its orbital on any one atom, and whose depth this method can't give. Such a carrier can still be a small polaron that one atom shares with its neighbours. By r²SCAN or r²SCAN+rVV10, with the self-interaction taken out, most that we examined had over two thirds of their orbital on seven atoms. Whatever that state's energy, the charges +1 and −1 cross 2.93 eV above the valence-band top and 0.48 eV below the conduction-band bottom, so the donor level is at least that deep. The charge of −1 may not be stable at all, since the state at a charge of 0 may lie lower.", "Counting from the valence-band top, the study from r²SCAN's energies, in HSE06's gap of 2.5 eV, has (+1/−1) unsettled at 2.20 eV.", "At a charge of +1, it has 2 In at 2.49 to 2.86 Å and 1 Ba at 2.96 Å, where O had 2 In at 2.08 to 2.30 Å and 1 Ba at 2.71 Å, and lies 0.3 Å off the site. At a charge of −1, it has 2 In at 2.50 to 2.89 Å and 1 Ba at 3.03 Å, where O had 2 In at 2.08 to 2.30 Å and 1 Ba at 2.71 Å, and lies 0.4 Å off the site."]}, "run_times": {"this_property": ["Our DFT code, r²SCAN DFPT permittivity and Born charges with their ground state (35 atoms, 32 k-points, further k-points of its own for the field's response): 84 s on 16 vCPUs (AMD EPYC).", "Our DFT code, RPA@r²SCAN dielectric matrix at one q-point with its ground state (35 atoms, 1 k-point, 2,538 empty bands, 100 eV screening cutoff): 79 s on 16 vCPUs (AMD EPYC).", "Our DFT code, DD-RSH-CAM single point (35 atoms, 3×3×3 k-mesh): 6.5 min on 32 vCPUs (AMD EPYC).", "Our DFT code, DD-RSH-CAM's screened stand-in single point with band energies (35 atoms, 3×3×3 k-mesh, bands at 3 k-points): 8.0 min on 32 vCPUs (AMD EPYC).", "Our DFT code, r²SCAN single point (35 atoms, 16 k-points): 36 s on 4 vCPUs (AMD EPYC).", "Our DFT code, HSE06 single point with band energies (35 atoms, 3×3×3 k-mesh, bands at 3 k-points): 5.3 min on 32 vCPUs (AMD EPYC).", "Our DFT code, r²SCAN single point with band energies (35 atoms, 32 k-points, bands at 4 k-points): 23 s on 16 vCPUs (AMD EPYC).", "Our DFT code, r²SCAN DFPT Γ-point phonons, permittivity and Born charges with their ground state (35 atoms, 32 k-points, further k-points of its own for the field's response): 4.5 min on 16 vCPUs (AMD EPYC).", "pydefect, finite-size charge corrections, 21 runs: 2 to 7 s each on 4 vCPUs (AMD EPYC), summing to 61 s.", "Its runs, timed or not, include those on the perfect crystal, and the semilocal search for the defect's structures."]}}